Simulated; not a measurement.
{"formula": "MgFe3O(PO4)3", "space_group": "P2_1/m", "property": "electric field gradients and quadrupole couplings", "method": {"name": "r²SCAN+U (U = 2.5 eV on Fe)", "program": "dft", "known_error": "In our tests on 74 crystals, none a known magnet or with a U, 83 quadrupole couplings lay typically 10% from the measured ones, but small ones can be far off, and in four salts with nearly degenerate d orbitals Fe's Mössbauer splittings were mostly 1.6 to 3 times too large."}, "notes": ["The gradients are for atoms at rest. Vzz is the tensor's principal value of largest size. A coupling is the size of eQVzz/h, for the isotope's tabulated quadrupole moment Q (Stone, IAEA, INDC(NDS)-0833, 2021). A site's number counts its element's sites in the structure's order.", "The gradients are those of the magnetic state, whose order, uneven filling of the orbitals or slight distortion can give a site a gradient or an asymmetry that the structure's symmetry forbids. Where it makes a site's atoms differ, the largest is given. An NQR line leaves out the hyperfine field of that order, which would split it.", "The remaining notes are on the crystal's structure and ground state.", "In our tests on oxides, the gap in r²SCAN with a U missed measured ones by 0.5 eV on average, and was about as often too wide as too narrow.", "r²SCAN+U can choose the wrong magnetic order, or give one to a crystal that really has none."], "caution": "Some of these results are doubtful; see the notes after them.", "structure": {"cell": {"a": 7.54, "b": 6.294, "c": 9.912, "beta": 100.49}, "sites": [["Mg", "2e", 0.3651, 0.25, 0.8128], ["Fe", "2a", 0, 0, 0], ["Fe", "2e", 0.3493, 0.25, 0.2107], ["Fe", "2e", 0.7854, 0.25, 0.427], ["P", "2e", 0.2196, 0.25, 0.5043], ["P", "2e", 0.6759, 0.25, 0.1046], ["P", "2e", 0.728, 0.25, 0.7573], ["O", "2e", 0.0306, 0.25, 0.4158], ["O", "2e", 0.122, 0.25, 0.099], ["O", "2e", 0.3553, 0.25, 0.4077], ["O", "2e", 0.4896, 0.25, 0.0139], ["O", "2e", 0.6251, 0.25, 0.2494], ["O", "2e", 0.7773, 0.25, 0.6163], ["O", "2e", 0.9062, 0.25, 0.8655], ["O", "4f", 0.2158, 0.5445, 0.9054], ["O", "4f", 0.2498, 0.0619, 0.6057], ["O", "4f", 0.3904, 0.5622, 0.2167]], "relaxed_in": "r²SCAN+U (U = 2.5 eV on Fe)", "starting_structure": "a calculated one from the Materials Project"}, "values": {"sites": {"Mg": {"Vzz_1e21_V_per_m2": -1.54, "asymmetry": 0.11, "Vzz_axis": "towards a neighbouring O", "isotope": "25Mg", "quadrupole_coupling_size_MHz": 7.42, "highest_NQR_line_MHz": 2.22}, "Fe1": {"Vzz_1e21_V_per_m2": -7.18, "asymmetry": 0.97}, "Fe2": {"Vzz_1e21_V_per_m2": -7.02, "asymmetry": 0.95}, "Fe3": {"Vzz_1e21_V_per_m2": 3.37, "asymmetry": 0.23}, "P1": {"Vzz_1e21_V_per_m2": -1.11, "asymmetry": 0.09}, "P2": {"Vzz_1e21_V_per_m2": 2.31, "asymmetry": 0.55}, "P3": {"Vzz_1e21_V_per_m2": -1.25, "asymmetry": 0.9}, "O1": {"Vzz_1e21_V_per_m2": 9.66, "asymmetry": 0.2, "isotope": "17O", "quadrupole_coupling_size_MHz": 5.98, "highest_NQR_line_MHz": 1.78}, "O2": {"Vzz_1e21_V_per_m2": -5.16, "asymmetry": 0.18, "isotope": "17O", "quadrupole_coupling_size_MHz": 3.19, "highest_NQR_line_MHz": 0.952}, "O3": {"Vzz_1e21_V_per_m2": 9.26, "asymmetry": 0.35, "isotope": "17O", "quadrupole_coupling_size_MHz": 5.73, "highest_NQR_line_MHz": 1.68}, "O4": {"Vzz_1e21_V_per_m2": 8.68, "asymmetry": 0.62, "isotope": "17O", "quadrupole_coupling_size_MHz": 5.37, "highest_NQR_line_MHz": 1.51}, "O5": {"Vzz_1e21_V_per_m2": -8.94, "asymmetry": 0.79, "isotope": "17O", "quadrupole_coupling_size_MHz": 5.53, "highest_NQR_line_MHz": 1.51}, "O6": {"Vzz_1e21_V_per_m2": 10.4, "asymmetry": 0.05, "isotope": "17O", "quadrupole_coupling_size_MHz": 6.41, "highest_NQR_line_MHz": 1.92}, "O7": {"Vzz_1e21_V_per_m2": 8.42, "asymmetry": 0.83, "isotope": "17O", "quadrupole_coupling_size_MHz": 5.21, "highest_NQR_line_MHz": 1.42}, "O8": {"Vzz_1e21_V_per_m2": 8.98, "asymmetry": 0.75, "isotope": "17O", "quadrupole_coupling_size_MHz": 5.56, "highest_NQR_line_MHz": 1.53}, "O9": {"Vzz_1e21_V_per_m2": 7.92, "asymmetry": 0.67, "isotope": "17O", "quadrupole_coupling_size_MHz": 4.9, "highest_NQR_line_MHz": 1.37}, "O10": {"Vzz_1e21_V_per_m2": 8.45, "asymmetry": 0.71, "isotope": "17O", "quadrupole_coupling_size_MHz": 5.23, "highest_NQR_line_MHz": 1.45}}}, "ground_state": {"method": "r²SCAN+U", "program": "dft", "energy_above_hull_meV_per_atom": 34, "magnetic_order": "ferrimagnetic"}, "notes_on_the_results": {"notes": ["Where the asymmetry is near 1, Vzz's sign and axis say little."]}, "run_times": {"this_property": ["r²SCAN+U single point with electric field gradients (40 atoms, 96 k-points, spin-polarised): 66 s on 16 vCPUs (AMD EPYC)."]}}